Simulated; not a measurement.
{"formula": "Ba2SrRhO6", "space_group": "C2/m", "property": "refractive index and optical absorption", "method": {"name": "r²SCAN by independent particles, moved to HSE06's gap, without excitons, local fields, phonons or spin–orbit coupling", "program": "dft", "known_error": "We have no test on magnets, and in our tests on 54 other crystals with direct gaps over 1.2 eV, it missed the refractive index measured below the gap by 3% on average."}, "notes": ["The onsets share the error of HSE06's gap. In our one test on a magnet of a 4d or 5d metal HSE06's gap was about 2 eV wider than the measured one, and in 44 magnetic insulators of 3d metals it missed by 0.7 eV on average.", "The remaining notes are on the crystal's structure and ground state.", "r²SCAN can choose the wrong magnetic order, or give one to a crystal that really has none."], "caution": "Some of these results are doubtful; see the notes after them.", "values": {"refractive_index_at_long_wavelengths": 2.57, "electronic_permittivity": 6.61, "refractive_index_at_589_nm": 3.07, "refractive_index_at_589_nm_by_polarisation": {"at 23° from b": 2.95, "at 55° from a": 3.1, "at 16° from c": 3.19}, "birefringence_at_long_wavelengths": 0.033, "birefringence_at_589_nm": 0.239, "abbe_number": null, "onset_of_direct_absorption_at_1_per_μm_eV": 1.74, "onset_above_band_gap_eV": 0.29, "onset_of_direct_absorption_at_10_per_μm_eV": 1.88, "direct_absorption_at_589_nm_per_μm": 34, "efficiency_of_an_ideal_solar_cell_0.5_μm_thick_by_direct_absorption_percent": 23.9}, "structure": {"cell": {"a": 10.387, "b": 5.984, "c": 6.109, "beta": 125.04}, "sites": [["Ba", "4i", 0.2468, 0, 0.7417], ["Sr", "2a", 0, 0, 0], ["Rh", "2d", 0, 0.5, 0.5], ["O", "4i", 0.2793, 0, 0.2175], ["O", "8j", 0.0343, 0.2732, 0.3149]], "relaxed_in": "r²SCAN", "starting_structure": "a calculated one from the Alexandria database"}, "ground_state": {"method": "r²SCAN", "program": "dft", "energy_above_hull_meV_per_atom": 0, "magnetic_order": "antiferromagnetic"}, "notes_on_the_results": {"notes": ["Every transition is moved up by 0.78 eV, which makes the least direct gap 1.46 eV, as in HSE06. That is also its band gap, to within 0.02 eV.", "The transition across r²SCAN's least direct gap is forbidden or nearly so: its Kane energy 2|p|²/m is under 0.01 eV. No transition at that point up to 3.0 eV higher has a mean Kane energy of 1 eV.", "The polarisations' onsets lie close together: their spread, from where one reaches 1 per μm to where all do, is 0.06 eV.", "Up to 8 eV, the mean ε₂, smoothed, has 5 peaks, of which the lowest in energy and the most prominent are 8.4 at 2.1 eV, 9.2 at 2.6 eV, 5.9 at 5.5 eV and 5.4 at 7.2 eV.", "Light of 589 nm lies above the direct gap, so the index there is the real part of a complex one, which we haven't tested and which can change fast with the wavelength. The mean index doesn't rise from 656 nm to 486, where it is 3.86 and 2.73, so it has no Abbe number.", "Sunlight (AM1.5G) offers 30.7 mA/cm² above the band gap of 1.45 eV, of which a film 500 nm thick on a mirror, with no reflection at its front, absorbs 22.6. With only the radiative loss of a perfect absorber with that gap, a film's efficiency would be 23.9%. That is as uncertain as the absorption near the edge.", "The shift exceeds the gap that it corrects, so the strength of the absorption near the edge is uncertain. Where that absorption is strong, the index is uncertain too, even at long wavelengths. In a magnet one shift for all transitions is crude, and those within an ion's own shell, which colour many such crystals, are missing. Its magnetic order, with its orbitals, has less symmetry than the given structure, and so adds to any difference between polarisations. Domains, or warmth, would average that part out.", "The remaining notes are on the crystal's structure and ground state.", "The crystal's relaxation began in space group P2_1/c with 20 atoms in the primitive cell, and ended within 0.03 Å of the higher symmetry of space group C2/m.", "In its magnetic order, a distortion shifts atoms by up to 0.01 Å, which is averaged out in the structure that is given.", "Without a U, the gap in r²SCAN of a compound with moments on an open d shell can be several times too narrow.", "The ground state leaves out spin–orbit coupling, which is strong on Rh, and can change or remove the moments, and with them the order and any gap."]}, "run_times": {"this_property": ["HSE06 single point with band energies (20 atoms, 24 k-points, bands at 9 k-points, spin-polarised): 63 s on 16 vCPUs (AMD EPYC).", "r²SCAN single point with independent-particle optics, 2 runs (20 atoms, 120 k-points, spin-polarised): 60 s (1 k-point for the optics, 67 empty bands) and 41 min (105 empty bands) on 16 vCPUs.", "Together these used 12 vCPU-hours."]}}